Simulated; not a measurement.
{"formula": "FeAlO3", "space_group": "Pnma", "property": "effective masses", "method": {"name": "r²SCAN+U without spin–orbit coupling or phonons, as the bare bands' conductivity masses, averaged over each edge's carriers at 300 K", "program": "The DFT code and BoltzTraP2 26.3.1"}, "notes": ["A carrier's mass is the harmonic mean over directions.", "The distance to the next band is the least at one k-point, among the states within 0.1 eV of the edge.", "The moments are held in their order, which a real crystal may have lost at 300 K. Another order, even of nearly the same energy, can halve or double a heavy mass.", "Values are capped at 50 mₑ. A heavier mass is only rough, and the interpolation's noise can make it far too light.", "These masses can depend strongly on the U, and with the same U two codes differed by a quarter in one of our tests. Real carriers in such a crystal may hop as small polarons, which are left out.", "Coordinates of k are in the reciprocal axes of the conventional cell.", "The remaining notes are on the crystal's structure and ground state.", "In our tests on oxides, the gap in r²SCAN with a U missed measured ones by 0.5 eV on average, and was about as often too wide as too narrow.", "r²SCAN+U can choose the wrong magnetic order, or give one to a crystal that really has none."], "caution": "Some of these results are doubtful; see the notes after them.", "structure": {"cell": {"a": 5.071, "b": 7.271, "c": 4.814}, "sites": [["Fe", "4c", 0.0635, 0.25, 0.4754], ["Al", "4a", 0, 0, 0], ["O", "4c", 0.4379, 0.25, 0.639], ["O", "8d", 0.1942, 0.572, 0.6907]], "relaxed_in": "r²SCAN+U (U = 2.5 eV on Fe)", "starting_structure": "a calculated one from the Alexandria database"}, "values": {"electron_mass_mₑ": 9.1, "electron_masses_by_direction_mₑ": {"along b": 3.4, "along c": 35, "along a": "over 50"}, "electron_density_of_states_mass_mₑ": 19, "effective_density_of_conduction_states_at_300_K_per_cm3": 2e+21, "conduction_bottom_at": "zone-boundary point k = (0.5, 0, 0)", "distance_to_the_next_conduction_band_of_its_spin_eV": 0.03, "hole_mass_mₑ": 4.4, "hole_masses_by_direction_mₑ": {"along b": 3.7, "along c": 4.1, "along a": 6.2}, "hole_density_of_states_mass_mₑ": 5.6, "effective_density_of_valence_states_at_300_K_per_cm3": 3.4e+20, "valence_top_at": "zone-boundary point k = (0.5, 0, 0)", "distance_to_the_next_valence_band_of_its_spin_eV": 0.0}, "ground_state": {"method": "r²SCAN+U", "program": "dft", "energy_above_hull_meV_per_atom": 74, "magnetic_order": "antiferromagnetic"}, "notes_on_the_results": {"notes": ["Electrons, whose edge lies at the zone-boundary point k = (0.5, 0, 0): 3.38 mₑ along b, 34.7 along c and 150 along a, with a harmonic mean of 9.05. Their density-of-states mass, with all bands and valleys, is 18.7 mₑ. At the edge's own wavevector, the next band of its spin lies 0.26 eV higher. Among the states within 0.1 eV of the edge, that vertical distance falls to about 0.03 eV.", "The remaining notes are on the crystal's structure and ground state.", "Another structure of this formula, one from the Materials Project in space group Pna2_1, lies 53 meV per atom below the crystal."], "on_the_method": {"known_error": "We have no test on magnets or on bands as narrow as its electrons' and holes', whose masses depend strongly on the functional and the U, and whose real carriers often hop as small polarons."}}, "run_times": {"this_property": ["r²SCAN+U single point with band energies, 6 runs (20 atoms, 216 k-points, spin-polarised): from 11 s (bands at 1 k-point) to 47 s (bands at 320 k-points) on 16 vCPUs, summing to 3.0 min.", "BoltzTraP2, band interpolation and Boltzmann transport (20 atoms, 22 bands, 630 irreducible k-points): 13 s on 4 vCPUs (Intel Xeon).", "Together these used 48 vCPU-minutes."]}}